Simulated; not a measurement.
{"formula": "LiMgRhF6", "space_group": "P4_2nm", "property": "refractive index and optical absorption", "method": {"name": "r²SCAN by independent particles, moved to HSE06's gap, without excitons, local fields, phonons or spin–orbit coupling", "program": "dft", "known_error": "In our tests on 54 crystals with direct gaps over 1.2 eV, it missed the refractive index measured below the gap by 3% on average, while Abbe numbers were about a quarter too high, and absorption near the edge was often only half the measured."}, "notes": ["If this gap lies between the filled and the empty d levels of Rh, excitations within that shell can absorb light far below it.", "The onsets share the error of HSE06's gap. In our tests on 13 compounds of Ru, Rh or Os without moments, to which it gave under 2.3 eV, HSE06's gap was always wider than the measured one, by 0.35 eV on average.", "The remaining notes are on the crystal's structure and ground state.", "In our tests on compounds of Rh, Ir, Pd, Pt or Au with oxygen or a halogen, the gap in r²SCAN was typically 30 to 50% narrower than HSE06's, which may itself be too wide."], "caution": "Some of these results are doubtful; see the notes after them.", "values": {"refractive_index_at_long_wavelengths": 1.57, "electronic_permittivity": 2.47, "refractive_index_at_589_nm": 1.59, "refractive_index_at_589_nm_by_polarisation": {"across c": 1.57, "along c": 1.62}, "birefringence_at_long_wavelengths": 0.049, "birefringence_at_589_nm": 0.053, "abbe_number": 55, "onset_of_direct_absorption_at_1_per_μm_eV": 4.71, "onset_above_band_gap_eV": 0.18, "onset_of_direct_absorption_at_10_per_μm_eV": 7.73, "direct_absorption_at_589_nm_per_μm": 0, "efficiency_of_an_ideal_solar_cell_0.5_μm_thick_by_direct_absorption_percent": 0.0}, "structure": {"cell": {"a": 4.637, "c": 9.144}, "sites": [["Li", "2a", 0, 0, 0], ["Mg", "2a", 0, 0, 0.3309], ["Rh", "2a", 0, 0, 0.6664], ["F", "4c", 0.1943, 0.1943, 0.4995], ["F", "4c", 0.1978, 0.1978, 0.1674], ["F", "4c", 0.1976, 0.1976, 0.8311]], "relaxed_in": "r²SCAN", "starting_structure": "a calculated one from the Alexandria database"}, "ground_state": {"method": "r²SCAN", "program": "dft", "energy_above_hull_meV_per_atom": 0, "magnetic_order": "none"}, "notes_on_the_results": {"notes": ["Every transition is moved up by 1.93 eV, which makes the least direct gap 4.54 eV, as in HSE06. That is also its band gap, to within 0.02 eV.", "The transition across r²SCAN's least direct gap, at A, is forbidden or nearly so: its Kane energy 2|p|²/m is under 0.01 eV. No transition at that point up to 3.0 eV higher has a mean Kane energy of 1 eV.", "The polarisations' onsets lie close together: their spread, from where one reaches 1 per μm to where all do, is 0.03 eV.", "Up to 12 eV, the mean ε₂, smoothed by 0.1 eV, has peaks of 0.33 at 4.9 eV and 5.7 at 9.1 eV.", "Spin–orbit coupling, which is left out, narrows the band gap by 0.07 eV, and may move the onsets by as much."]}, "run_times": {"this_property": ["HSE06 single point with band energies (18 atoms, 75 k-points, bands at 6 k-points): 21 s on 16 vCPUs (AMD EPYC).", "r²SCAN single point with independent-particle optics (18 atoms, 100 k-points, 50-point k-mesh for the optics, 129 bands, k·p interpolation between the k-points): 51 s on 4 vCPUs (AMD EPYC).", "r²SCAN single point with independent-particle optics (18 atoms, 100 k-points, 1 k-point for the optics, 37 empty bands): 26 s on 4 vCPUs (Intel Xeon).", "Together these used 11 vCPU-minutes."]}}